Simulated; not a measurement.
{"formula": "Zn2SnO4", "space_group": "Imma", "property": "point defect", "of": {"defect": "Cl on O's site", "site": ["O", "8h", 0, 0.0168, 0.2348]}, "method": {"name": "HSE06 supercell at one k-point, with the atoms held where r²SCAN left them after a search in PBEsol, and corrected for its size", "program": "VASP 6.6.1, with our DFT code for the band gap and the permittivities, and pydefect 0.10.1 for the correction", "known_error": "Twenty donors' levels were 0.13 eV from measured ones on average, but the eight deeper than 0.1 eV were 0.3 off and the worst 1.2."}, "notes": ["Only the nearest neighbours are listed, so longer bonds may be left out.", "The remaining notes are on the crystal's structure and ground state.", "The gap of an oxide of Zn, Cd, In or tetravalent Sn in r²SCAN is often half the real one."], "caution": "Some of these results are doubtful; see the notes after them.", "structure": {"cell": {"a": 5.996, "b": 6.236, "c": 8.672}, "sites": [["Zn", "4c", 0.25, 0.25, 0.25], ["Zn", "4e", 0, 0.25, 0.641], ["Sn", "4a", 0, 0, 0], ["O", "8h", 0, 0.0168, 0.2348], ["O", "8i", 0.2332, 0.25, 0.0008]], "relaxed_in": "r²SCAN", "starting_structure": "a calculated one from the Materials Project"}, "values": {"host_band_gap_eV": 2.82, "stable_charges": [1, 0], "transition_levels": [{"charges": "+1/0", "above_valence_band_eV": 2.79, "below_conduction_band_eV": 0.03, "kind": "shallow donor"}]}, "ground_state": {"method": "r²SCAN", "program": "our DFT code", "energy_above_hull_meV_per_atom": 19, "magnetic_order": "none"}, "notes_on_the_results": {"notes": ["Charges from +1 to −1 were calculated, in a supercell of 84 atoms whose images lie 10.5 Å apart. There, at one mean-value k-point, away from Γ, VASP relaxed ten defect structures with PBEsol, and then, with r²SCAN, the best at each charge that the defect held. A relaxation stops, often at its first step in the second functional, once it is predicted to gain under 4 meV more in the first or 8 meV in the second, and that gain is counted. One that runs out of steps may have up to 50 meV left. The size correction (after Kumagai and Oba) uses a static permittivity of 10.7 to 11.2 by axis. Of two sites it is on the one that is lowest at a charge of +1, by 0.51 eV in PBEsol. Its other charges were started only there, and on another site its levels may differ.", "VASP then ran HSE06 on two of the defect's structures and on the perfect cell, with the atoms held. Those are the states that were stable in r²SCAN or might become so, and the hybrid hasn't tested any other charge. The valence-band top is the perfect cell's highest level, moved by r²SCAN's step from its k-point to the true top, and the gap of 2.8 eV is HSE06's by our DFT code. These values leave out spin–orbit coupling, which hardly changes the ground state's gap.", "As the Fermi level rises through the gap, the defect's charge goes from +1 to 0. (+1/0) is shallow: no deeper state of its electron was found, and a hydrogen-like model with a calculated band mass of 0.25 free-electron masses binds it by roughly 0.029 eV. No negative state was found to be stable in the gap.", "Counting from the valence-band top, the study from r²SCAN's energies, in the same gap, has (+1/0) shallow, about 0.029 eV from the conduction-band bottom by a hydrogen-like model.", "At a charge of +1, it has 3 Zn at 2.33 to 2.43 Å and 1 Sn at 2.50 Å, where O had 3 Zn at 1.98 to 2.09 Å and 1 Sn at 2.04 Å, and lies 0.3 Å off the site.", "In HSE06 some of the charge is in a band at a charge of 0, so that state is left out.", "At a charge of −1 the extra electrons spread widely from each of the search's usual starting structures that settled in PBEsol, whose conduction band lies too low. So four distorted starting structures were relaxed again at a k-point where that band lies 0.92 eV higher. The lowest structure that kept those electrons localised was relaxed in r²SCAN at the usual k-point, and kept them there too.", "These further numbers aren't settled. A state at a charge of 0 isn't counted, since some of the charge is in a band. If it is counted, then by HSE06's own states, at +1 and 0, (+1/0) lies 0.72 eV inside the conduction band. The energy of so spread an electron depends on the cell. At its one k-point, the perfect crystal's lowest empty level lies 1.03 eV above the conduction-band bottom, and the electron gains up to 0.13 eV by exchange with itself.", "A shallow level's depth isn't the hybrid's own, since the model takes its mass and permittivity from the study in r²SCAN. HSE06 often makes so wide a gap too narrow, by a few tenths of an eV or, in the widest, by over 2 eV, so levels may lie further from one edge or both than is given, and one just inside the true gap may be missed.", "The remaining notes are on the crystal's structure and ground state.", "Learned potentials relaxed some other structures of this formula and put them higher, and DFT didn't calculate them, so one may still be lower."]}, "run_times": {"this_property": ["Our DFT code, r²SCAN single point (14 atoms, 4×4×4 k-mesh): 7 s on 4 vCPUs (AMD EPYC).", "Our DFT code, HSE06 single point (14 atoms, 4×4×4 k-mesh): 36 s on 16 vCPUs (AMD EPYC).", "Our DFT code, r²SCAN single point with band energies (14 atoms, 5×5×5 k-mesh, bands at 4 k-points): 9 s on 4 vCPUs (AMD EPYC).", "Our DFT code, r²SCAN DFPT Γ-point phonons, permittivity and Born charges with their ground state (14 atoms, 5×5×5 k-mesh, further k-points of its own for the field's response): 59 s on 16 vCPUs (AMD EPYC).", "pydefect, finite-size charge corrections, 12 runs: 2 to 3 s each on 4 vCPUs (AMD EPYC), summing to 28 s.", "Its runs, timed or not, include those on the perfect crystal, and the semilocal search for the defect's structures."]}}